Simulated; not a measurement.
{"formula": "Ni2IrPt3", "space_group": "Cmmm", "property": "relaxed structure and formation energy", "method": {"name": "r²SCAN", "program": "dft", "known_error": "On magnetic metals in our tests, it missed measured formation enthalpies by 0.08 eV per atom and volumes by 2% on average. Its competing phases and elements may have used any of our builds. Put on one zero, their energies agreed within 0.13 meV per atom in nine of ten, but about one magnetic run in fifty ended in another state."}, "notes": ["A learned potential took the relaxation's first steps, and DFT finished it. No distortion of lower symmetry was looked for, except any that an order of spins or orbitals brings, so the crystal may be unstable against one.", "The values with spin–orbit coupling rest on a further run, with no atom moved and the spins started along c. All the others leave it out.", "The hull is built from a list of measured and predicted phases of these elements, in the same method. Most of those were relaxed by a learned potential and then loosely by DFT, which in a few left the potential's cell as it was.", "In our tests the cohesive energies of 22 transition metals missed by 0.4 eV per atom on average, and a compound carries its elements' errors in proportion.", "The states at the Fermi level are averaged over about 0.1 eV.", "A label such as Ni1 counts that element's sites, in the structure's order.", "The formation energy is relative to ferromagnetic fcc Ni, fcc Ir and fcc Pt.", "Our list of phases has no other structure of this formula, so none was compared.", "r²SCAN can give a metal moments that are too large, or that the real one lacks, and can choose the wrong order."], "values": {"formation_energy_eV_per_atom": -0.029, "energy_above_hull_meV_per_atom": 77, "cohesive_energy_eV_per_atom": 5.61, "band_gap_eV": 0.0, "states_at_fermi_level_per_eV_per_atom": 1.12, "unenhanced_sommerfeld_coefficient_mJ_per_K2_per_mol_of_atoms": 2.63, "density_g_per_cm3": 18.12, "volume_Å3_per_atom": 13.67, "magnetic_order": "ferromagnetic", "kind_of_order_is_decided_in_this_method": true, "net_moment_μB_per_formula_unit": 2.69, "formation_energy_with_spin_orbit_eV_per_atom": -0.03, "band_gap_with_spin_orbit_eV": 0.0, "states_at_fermi_level_with_spin_orbit_per_eV_per_atom": 1.15, "dimensions_of_bonding": 3, "is_polar": false, "nearest_neighbours_Å": {"Ni–Pt": 2.61, "Ni–Ir": 2.71}, "neighbours": {"Ni1": "8 Pt (4 at 2.61 and 4 at 2.62 Å) and 4 Ni at 2.72 Å [cuboctahedron]", "Ni2": "4 Ir at 2.71 Å and 8 Pt (4 at 2.71 and 4 at 2.72 Å) [cuboctahedron]", "Ni3": "8 Pt (6 at 2.62 and 2 at 2.63 Å) and 4 Ni (2 at 2.71 and 2 at 2.72 Å) [cuboctahedron]", "Ir": "2 Ni at 2.71 Å, 8 Pt (2 at 2.71, 4 at 2.72 and 2 at 2.73 Å) and 2 Ir at 2.72 Å [cuboctahedron]", "Pt1": "6 Ni (4 at 2.62 and 2 at 2.72 Å), 4 Pt at 2.70 Å and 2 Ir at 2.71 Å [cuboctahedron]", "Pt2": "5 Ni at 2.61 to 2.71 Å, 4 Pt (2 at 2.70 and 2 at 2.73 Å) and 3 Ir (2 at 2.72 and 1 at 2.73 Å) [cuboctahedron]"}, "lowest_mixture_of_other_formulas": [{"formula": "NiPt2", "space_group": "I4/mmm", "share_of_atoms": 0.5, "formation_energy_eV_per_atom": -0.125, "structure_is_from": "Alexandria"}, {"formula": "NiPt", "space_group": "P4/mmm", "share_of_atoms": 0.333, "formation_energy_eV_per_atom": -0.132, "structure_is_from": "the Materials Project"}, {"formula": "Ir", "share_of_atoms": 0.167}], "energy_above_that_mixture_meV_per_atom": 77}, "structure": {"cell": {"a": 3.839, "b": 11.511, "c": 7.423}, "sites": [["Ni", "2a", 0, 0, 0], ["Ni", "2d", 0, 0, 0.5], ["Ni", "4i", 0, 0.3332, 0], ["Ir", "4j", 0, 0.334, 0.5], ["Pt", "4l", 0, 0.5, 0.241], ["Pt", "8n", 0, 0.1655, 0.2401]], "relaxed_in": "r²SCAN", "before_relaxation": {"source": "a calculated one from the Alexandria database", "space_group": "Cmmm", "cell": {"a": 3.864, "b": 11.602, "c": 7.494}, "sites": [["Ni", "2a", 0, 0, 0], ["Ni", "2d", 0, 0, 0.5], ["Ni", "4i", 0, 0.3344, 0], ["Ir", "4j", 0, 0.3345, 0.5], ["Pt", "4l", 0, 0.5, 0.2425], ["Pt", "8n", 0, 0.1658, 0.2415]]}}, "run_times": {"relaxation_and_ground_state": ["The learned potential PET-OMat, first guess at the structure, which DFT may not use (12 atoms): 9 s on 4 vCPUs (AMD EPYC).", "r²SCAN single point, 8 runs (12 atoms): from 20 s (48 k-points, spin-polarised) to 74 s (216 k-points, spin-polarised, light settings) on 4 vCPUs (Intel Xeon), summing to 5.1 min.", "r²SCAN single point, 18 runs (spin-polarised): from 13 s (12 atoms, 300 k-points, light settings) to 2.1 min (24 atoms, 120 k-points, light settings) on 16 vCPUs (Intel Xeon), summing to 15 min.", "r²SCAN relaxation, 4 runs (spin-polarised): from 44 s (12 atoms, 540 k-points, 4 steps) to 99 s (24 atoms, 270 k-points, 4 steps) on 16 vCPUs (Intel Xeon), summing to 4.0 min.", "r²SCAN single point with band energies (12 atoms, 540 k-points, bands at 204 k-points, spin-polarised): 99 s on 16 vCPUs (Intel Xeon).", "r²SCAN single point with density of states (12 atoms, 108 k-points, 864-point k-mesh for the density of states, spin-polarised): 32 s on 16 vCPUs (Intel Xeon).", "r²SCAN+SOC single point with density of states (12 atoms, 108 k-points, 864-point k-mesh for the density of states): 78 s on 16 vCPUs (Intel Xeon).", "Together these used 6.5 vCPU-hours."]}}